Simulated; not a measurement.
{"formula": "C3HI2NS", "space_group": "P2_1/c", "property": "relaxed structure and formation energy", "method": {"name": "r²SCAN+rVV10", "program": "dft", "known_error": "On molecular and organic crystals with hydrogen in our tests, none with a Hubbard U, it put 14 formation energies 0.1 eV per atom below their measured enthalpies, and made volumes 5% too small, on average. Its competing phases and elements may have used any of our builds. Put on one zero, their energies agreed within 0.13 meV per atom in nine of ten, but about one magnetic run in fifty ended in another state."}, "notes": ["The values with spin–orbit coupling rest on a further run, with no atom moved. All the others leave it out.", "The hull is built from a list of measured and predicted phases of these elements, in the same method. Most of those were relaxed by a learned potential and then loosely by DFT, which in a few left the potential's cell as it was.", "The cohesive energy is relative to free atoms, and not to free molecules.", "An organic compound can lie far above the hull and still keep, since its bonds change only over high barriers.", "The groups are judged by their atoms' distances, and leave out bonds to metals.", "A label such as C1 counts that element's sites, in the structure's order.", "The formation energy is relative to graphite, H₂ molecules, N₂ molecules, orthorhombic S₈ and solid I₂.", "Our list of phases has no other structure of this formula, so none was compared.", "In a crystal of molecules, the gap in r²SCAN+rVV10 was typically 35 to 45% narrower than by G₀W₀ in our tests."], "values": {"formation_energy_eV_per_atom": 0.285, "energy_above_hull_meV_per_atom": 386, "cohesive_energy_eV_per_atom": 4.25, "band_gap_eV": 3.07, "gap_is_direct": false, "least_direct_gap_eV": 3.19, "density_g_per_cm3": 3.29, "volume_Å3_per_atom": 21.24, "magnetic_order": "none", "formation_energy_with_spin_orbit_eV_per_atom": 0.289, "band_gap_with_spin_orbit_eV": 3.05, "least_direct_gap_with_spin_orbit_eV": 3.16, "covalent_groups_of_non_metals_per_formula_unit": {"C3HI2NS": 1}, "dimensions_of_bonding": 0, "is_polar": false, "nearest_neighbours_Å": {"C–H": 1.08, "C–N": 1.3, "C–C": 1.37, "C–S": 1.72, "C–I": 2.07}, "neighbours": {"C1": "1 H at 1.08 Å, 1 C at 1.37 Å and 1 N at 1.37 Å (C–C–N 115°)", "C2": "1 C at 1.37 Å, 1 S at 1.72 Å (C–C–S 110°) and 1 I at 2.08 Å", "C3": "1 N at 1.30 Å, 1 S at 1.72 Å (N–C–S 115°) and 1 I at 2.07 Å", "H": "1 C at 1.08 Å", "N": "2 C at 1.30 and 1.37 Å (111° apart)", "S": "2 C at 1.72 Å (89° apart)", "I1 and I2": "1 C at 2.07 to 2.08 Å"}, "lowest_mixture_of_other_formulas": [{"formula": "C", "share_of_atoms": 0.375}, {"formula": "NH4I3", "space_group": "Pnma", "share_of_atoms": 0.25, "formation_energy_eV_per_atom": -0.387, "structure_is_from": "the Materials Project"}, {"formula": "I2", "share_of_atoms": 0.156}, {"formula": "S", "share_of_atoms": 0.125}, {"formula": "N2", "space_group": "P4_2/mnm", "share_of_atoms": 0.094, "formation_energy_eV_per_atom": -0.047, "structure_is_from": "the Materials Project"}], "energy_above_that_mixture_meV_per_atom": 386}, "measured": ["Measured at 295 K: a = 7.363 Å, b = 13.529 Å, c = 7.998 Å and β = 117.33° (The Journal of Organic Chemistry, 2007; COD 4023175). The relaxed volume is 4.0% smaller. In the measured cell, the relaxed fractional coordinates put every atom but H within 0.07 Å of its measured place, and every H within 0.20 Å. A measured place of H is often rough, above all where it was found with X-rays, which hardly see H and put it too near the atom that it is bonded to. One C atom's nearest C in the measured crystal lies at 1.33 Å, and in the relaxed one those two lie 1.37 Å apart. Either the calculation or the measurement may be at fault, since published coordinates are often much less sure than the cell.", "Measured: volume 22.12 Å³/atom (295 K, diffraction)."], "structure": {"cell": {"a": 7.27, "b": 13.461, "c": 7.842, "beta": 117.65}, "sites": [["C", "4e", 0.0781, 0.1723, 0.3337], ["C", "4e", 0.153, 0.0836, 0.307], ["C", "4e", 0.3662, 0.2277, 0.3409], ["H", "4e", 0.0666, 0.682, 0.1607], ["N", "4e", 0.1995, 0.2467, 0.8519], ["S", "4e", 0.3867, 0.1027, 0.3059], ["I", "4e", 0.0043, 0.5534, 0.7493], ["I", "4e", 0.4042, 0.674, 0.6364]], "relaxed_in": "r²SCAN+rVV10", "before_relaxation": {"source": "a measured one from the Crystallography Open Database", "space_group": "P2_1/c", "cell": {"a": 7.363, "b": 13.529, "c": 7.998, "beta": 117.33}, "sites": [["C", "4e", 0.077, 0.1718, 0.33], ["C", "4e", 0.1487, 0.0859, 0.3036], ["C", "4e", 0.3601, 0.2281, 0.3405], ["H", "4e", 0.0406, 0.6756, 0.1543], ["N", "4e", 0.1957, 0.2466, 0.8506], ["S", "4e", 0.3825, 0.1045, 0.3066], ["I", "4e", 0.007, 0.5504, 0.7494], ["I", "4e", 0.4131, 0.6745, 0.6355]]}}, "notes_on_the_results": {"notes": ["DFT reaches this structure both by itself and after a learned potential has taken the relaxation's first steps. No distortion of lower symmetry was looked for, except any that an order of spins or orbitals brings, so the crystal may be unstable against one.", "The strongest bonds, judged by their lengths, form separate C₃HNSI₂ groups, and the shortest contact between those is N–I at 2.92 Å.", "No moments survive from a start with parallel spins.", "The band gap is indirect, from a point near k = (0.33, 0, −0.67) to a point near k = (0, 0.16, 0). The least direct gap lies at a point near k = (0.4, 0.16, 0.21). Here k is in the reciprocal axes of the conventional cell."]}, "run_times": {"relaxation_and_ground_state": ["The learned potential PET-MAD, first guess at the structure, which DFT may not use (32 atoms): 15 s on 4 vCPUs (Intel Xeon).", "r²SCAN+rVV10 single point, 2 runs (32 atoms, spin-polarised): 20 s (18 k-points) and 69 s (20 k-points) on 16 vCPUs (Intel Xeon).", "r²SCAN+rVV10 single point (32 atoms, 12 k-points): 21 s on 4 vCPUs (Intel Xeon).", "r²SCAN+rVV10 relaxation, 5 runs (32 atoms): from 13 s (18 k-points, 2 steps) to 41 s (20 k-points, 11 steps) on 16 vCPUs, summing to 2.0 min.", "r²SCAN+rVV10 single point with band energies, 3 runs (32 atoms, 18 k-points): from 40 s (bands at 47 k-points) to 63 s (bands at 62 k-points) on 16 vCPUs (Intel Xeon), summing to 2.4 min.", "r²SCAN+rVV10+SOC single point with band energies (32 atoms, 12 k-points, bands at 17 k-points): 38 s on 16 vCPUs (Intel Xeon).", "Together these used 1.8 vCPU-hours."]}}